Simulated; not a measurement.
{"formula": "BaSb2B4O12", "space_group": "C2/c", "property": "vacancy", "of": {"defect": "Ba vacancy", "charge": 0}, "method": {"name": "r²SCAN supercell, relaxed in a fixed cell", "program": "dft", "known_error": "In 25 pure metals the vacancy's energy was 0.3 eV from the measured one on average and up to 1.1 eV off, and five vacancies other than O's in compounds with a gap were 0.2 to 1.1 eV too low; no alloy or metallic compound was checked, and of magnetic compounds only two oxides, whose O vacancies were 0.3 and 0.9 eV too high."}, "notes": ["Only the neutral defect was calculated, though in a crystal with a gap a charged one may cost less.", "The values leave out spin–orbit coupling.", "The remaining notes are on the crystal's structure and ground state.", "The gap in r²SCAN is typically 20 to 30% too narrow, by our tests."], "caution": "Some of these results are doubtful; see the notes after them.", "structure": {"cell": {"a": 6.982, "b": 11.857, "c": 11.108, "beta": 102.64}, "sites": [["Ba", "4e", 0, 0.5339, 0.25], ["Sb", "4c", 0.25, 0.25, 0], ["Sb", "4e", 0, 0.1924, 0.25], ["B", "8f", 0.1175, 0.0273, 0.8915], ["B", "8f", 0.1482, 0.1719, 0.6203], ["O", "8f", 0.0279, 0.2617, 0.5872], ["O", "8f", 0.0768, 0.0621, 0.6232], ["O", "8f", 0.1531, 0.3186, 0.3423], ["O", "8f", 0.1627, 0.0768, 0.3543], ["O", "8f", 0.1939, 0.1824, 0.1486], ["O", "8f", 0.2255, 0.4049, 0.0624]], "relaxed_in": "r²SCAN", "starting_structure": "a measured one from the Crystallography Open Database"}, "values": {"formation_energy_with_its_atom_put_in_its_element_eV": null, "element_as": null, "change_of_net_moment_muB": null}, "ground_state": {"method": "r²SCAN", "program": "dft", "energy_above_hull_meV_per_atom": 0, "magnetic_order": "none"}, "notes_on_the_results": {"notes": ["Those differ slightly, which adds to the error of any difference between the runs, and can by itself fail a check.", "Its energy isn't settled. It changes the moments of atoms over 5.1 Å away by up to 0.4 μB, so either its own holes or electrons have settled far from it, or the whole supercell has turned magnetic. In a supercell of 114 atoms that repeats every 11.9 Å, the calculation gave 12.72 eV for the vacancy, against bcc Ba (space group Im-3m). The cell's net moment changed by 2.00 μB. A lone vacancy's energy in this crystal may be very different, so nothing here counts as a value. A learned potential (PET-OMat) gave DFT its first guess. Four further starting structures for DFT had a new bond between two of the vacancy's anions. Those gave no clearly lower form."]}, "run_times": {"this_property": ["The learned potential PET-OMat, relaxations of a supercell with a vacancy (113 atoms, 1 defect position): 3.2 min on 16 vCPUs (AMD EPYC).", "r²SCAN relaxation in a fixed cell, 13 runs (4 k-points): from 21 s (113 atoms, 6 steps) to 2.3 min (113 atoms, spin-polarised, 11 steps) on 16 vCPUs (AMD EPYC), summing to 15 min.", "r²SCAN single point, 26 runs: from 14 s (38 atoms, 48 k-points) to 1.7 min (113 atoms, 16 k-points, spin-polarised) on 16 vCPUs (AMD EPYC), summing to 16 min.", "r²SCAN single point (38 atoms, 12 k-points): 16 s on 4 vCPUs (Intel Xeon).", "r²SCAN single point, 2 runs (113 atoms, 4 k-points, spin-polarised): 2.0 to 2.1 min each on 16 vCPUs (AMD EPYC).", "Together these used 10 vCPU-hours.", "Its runs, timed or not, include those on the perfect crystal, but not any shared ones behind its element's energy."]}}